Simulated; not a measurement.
{"formula": "SrAu2Ge2", "space_group": "I4/mmm", "property": "Seebeck coefficient against doping and temperature", "of": {"carriers": "electrons"}, "method": {"name": "Boltzmann equation at a constant relaxation time, on r²SCAN's bands with spin–orbit coupling", "program": "The DFT code and BoltzTraP2 26.3.1", "known_error": "In our tests on six undoped semimetals at 300 K, it had the wrong sign in four, and missed the measured coefficients by 9 to 177 μV/K. In later tests with the DFT code on ScAs and WSi₂, whose bands overlap by over 1 eV, it had the right signs, and missed their small coefficients by up to 7 μV/K. Our only test on a doped crystal whose bands overlap by over 0.1 eV in r²SCAN was Cu₃SbSe₄, which is really a semiconductor, and there it missed measured coefficients by up to 340 μV/K."}, "notes": ["Each mass is that of one parabolic band with as many electrons and the same conductivity or Seebeck coefficient. Those are of the electrons alone, and count the undoped crystal's own among them.", "The values without an axis are for grains of all orientations side by side.", "While one sign of carrier conducts, the coefficient depends on how the relaxation time changes with energy, and not on its length. The second set of values has scattering in proportion to the density of states, which in doped crystals missed measurements by more, nearly always falling short, and sometimes had the wrong sign. Among undoped semimetals it had the measured sign in CoSi, NbP, NbAs, TaAs and ScAs, but on r²SCAN's bands not in Fe₂VAl.", "Doping only moves the Fermi level in the static crystal's bands, which is crude at 10²¹ per cm³. Phonon drag and polarons are left out, and whether the crystal can be so doped or so heated isn't calculated."], "caution": "Some of these results are doubtful; see the notes after them.", "values": {"seebeck_coefficient_microvolt_per_K": null}, "structure": {"cell": {"a": 4.549, "c": 10.365}, "sites": [["Sr", "2a", 0, 0, 0], ["Au", "4d", 0, 0.5, 0.25], ["Ge", "4e", 0, 0, 0.3789]], "relaxed_in": "r²SCAN", "starting_structure": "a measured one from the Crystallography Open Database"}, "ground_state": {"method": "r²SCAN", "program": "dft", "energy_above_hull_meV_per_atom": 0, "magnetic_order": "none"}, "notes_on_the_results": {"notes": ["The interpolation misses further points by about 13 meV, which is more than our check allows. So the figures are only a guide, and aren't counted as this crystal's values.", "The undoped crystal's own electrons and holes change the coefficient by 10 μV/K or more up to 10²¹ per cm³ at 300 K, up to 10²¹ at 600 K and up to 10²¹ at 900 K, and the second set's often at heavier doping and lower temperature too. Those values hang on the overlap, and on giving electrons and holes the same relaxation time. r²SCAN can close a real gap.", "The bands have an overlap of 2.94 eV, against an overlap of 2.84 eV without spin–orbit coupling. A narrow gap or an overlap can change much with the method, and these results with it.", "Within 0.3 eV of their bottom, the conduction bands have minima at the zone-boundary point k = (0.5, 0.5, 0.5) (2 valleys). Here k is in the reciprocal axes of the conventional cell. Valleys with a barrier of under 15 meV between them count as one.", "BoltzTraP2 interpolated the bands from 784 k-points that symmetry leaves distinct, and misses further points in and around the overlap by about 13 meV.", "If the real crystal has a gap, even HSE06 may leave it too narrow or closed, since the structure was relaxed without one, which can move the bonds that set it.", "The undoped values hang on the overlap, and the coefficient above all on the assumption that electrons and holes have the same relaxation time.", "The highest power factor is sought among the dopings of 10¹⁷ to 10²¹ per cm³ that give the coefficient the carriers' own sign, and leave the Fermi level within 0.5 eV of the overlap. At 300, 600 and 900 K it is still rising at one of those limits. At 300, 600 and 900 K its coefficient is under 100 μV/K in size, so the carriers' own conduction of heat would leave a poor thermoelectric."]}, "run_times": {"this_property": ["r²SCAN+SOC single point with band energies, 4 runs (5 atoms, 512 k-points): from 12 s (bands at 48 k-points) to 27 s (bands at 253 k-points) on 16 vCPUs (AMD EPYC), summing to 87 s.", "BoltzTraP2, band interpolation and Boltzmann transport (5 atoms, 7 bands, 784 irreducible k-points): 38 s on 4 vCPUs (AMD EPYC).", "BoltzTraP2, band interpolation and search for valleys (5 atoms, 7 bands, 784 irreducible k-points): 32 s on 4 vCPUs (AMD EPYC).", "Together these used 28 vCPU-minutes."]}}